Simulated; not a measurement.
{"material": "HfO2 with Gd on 3.12% of the cation sites, Sc on 3.12% of the cation sites and compensating vacancies on 1.56% of the O sites, stress-free", "series": ["HfO2 with 1 X on cation sites, 1 Sc on cation sites and 1 anion vacancy, in a cell of 32 formula units, stress-free: the element X changes", "Fluorite oxides with 1 Gd on cation sites, 1 Sc on cation sites and 1 anion vacancy, in a cell of 32 formula units, stress-free: the host changes", "HfO2 with n Gd on cation sites, n Sc on cation sites and n anion vacancies, in a cell of 32 formula units, stress-free: the number n changes"], "method": "Plane-wave PAW DFT in our DFT code, with static nuclei, in a neutral periodic cell of 32 formula units, Hf30GdScO63. Structures were searched with the learned potential PET-MAD, which also proposed the steps, and relaxed on r²SCAN+rVV10's forces at the k-point (¼, ¼, ¼). Values in r²SCAN, PBEsol and LDA are each relaxed again in that functional, on its own lattice, and HSE06's are single points on the r²SCAN+rVV10 structures. Energies, gaps and charges are taken on four k-points that include Γ, after a search for lower electronic states, which also tries spin in the main method, and in the others if the gap is narrow. A gap is between the last filled and the first empty level there, a defect's included. The smooth cutoff is centred at 570 eV, or 510 eV in HSE06. The cell's edges are free and its angles held. The polar phase's long axis is a, its polar and spacer layers alternate along b, and its polar axis is c. Space groups are those of the pure oxides. The starting state was tested for a plateau by relaxing its atoms further, towards 0.001 eV/Å, and then its cell if they moved, and any fall of over 0.5 meV per formula unit was kept. The reversed states and any minimum on a route weren't tested so. The cations are in one fixed quasi-random arrangement. The 4f shell of Gd is held in the core. Coordinations are Hoppe's effective ones, with their weighted bond lengths. The dopants' and vacancies' sites aren't searched again in the reversed state, so it can differ in energy. Uniform reversal is a climbing elastic band on which the rows of anions along c are held in step, as is the ions' net shift along a and b. The atoms are otherwise free. A barrier is its top over the starting state. That top wasn't tested for a second unstable direction, so a lower way may lie beside it. The polarisation is half the charge that a reversal moves along c, by Berry phases. Those phases, and the images' and the reversed state's energies, are at (¼, ¼, ¼). The steepest slope is the field along c at which the band's own path would run downhill throughout. Nothing is relaxed in a field, so it only estimates the intrinsic coercive field. Real films switch by nuclei and moving walls, at lower fields. The free path holds no atoms, and its barrier depends on the cell's size. It was searched with PET-MAD, on which its way between the saddles rests. The other methods have only the saddle that is highest in the main one.", "known_errors": ["The checks against measurements give mean differences, for r²SCAN+rVV10 unless another method is named. Our marks were set beforehand. A value's is in brackets, and changes between compositions or stresses have to be within 50% of their size, with 80% going the right way.", "The polarisation by the tetragonal route, against spontaneous ones inferred from Y-doped HfO2 films: 12% off on 3 values (mark 20%). This met our marks.", "That polarisation, against √3 times the remanent one of (111) HfO2 films with Ce, Y or Zr: 2.1 times as large on 5 values (mark 20%); the changes are 46% off; 2 of 2 go the right way. This missed our marks. A remanent value counts only the part of a film that is polar and switches.", "The steepest slope of a uniform reversal's energy against its polarisation, on the route where it's least, against the coercive fields along c of (111) HfO2 films with Ce, Y or Zr: 7.7 times as large on 5 values (mark 50%). This missed our marks. Films switch by nuclei and moving walls.", "Barriers have no measured values. Other dopants weren't checked, nor the effects of vacancies or strain.", "VASP's r²SCAN+rVV10 differs by 4% on 22 barriers (of 74 meV per formula unit on average).", "In undoped crystals, on 24 barriers (of 106 meV per formula unit on average), the differences from the RPA are 5% for r²SCAN+rVV10, 7% for r²SCAN, 5% for PBEsol, 9% for LDA and 12% for HSE06.", "The free path is searched twice, the second time harder, and the lower sound one is kept. ", "Our DFT code warns that the Berry phases' mesh is coarse, but 2×2×4 k-points changed 15 polarisations by 0.3% at most.", "Another quasi-random arrangement of the dopants changed 48 uniform barriers by 11% on average, and 37 meV per formula unit at most."], "doubts": ["Some of these results are doubtful; see the notes after them."], "starting_state": {"r²SCAN+rVV10": {"a_b_c_A": [5.237, 5.031, 5.068], "volume_per_cation_site_A3": 33.38, "by_element": {"Gd": {"coordination": 6.7, "bond_A": 2.287, "bader_charge_e": 2.21}, "Hf": {"coordination": 6.7, "bond_A": 2.129, "bader_charge_e": 2.73}, "Sc": {"coordination": 5.8, "bond_A": 2.116, "bader_charge_e": 2.1}, "O": {"coordination": 3.4, "bond_A": 2.13, "bader_charge_e": -1.37}}, "mean_anion_shifts_from_fluorite_A": {"tetragonal_along_a": 0.341, "polar_along_c": 0.273, "antipolar_along_c": 0.273}}, "gap_eV": {"r²SCAN+rVV10": 3.9, "HSE06": 5.07}}, "uniform_reversal": {"by the tetragonal structure": {"motion": "The threefold oxygens go back through their fluorite sites, and the same layers end polar.", "barrier_meV_per_formula_unit": {"r²SCAN+rVV10": 66.7, "r²SCAN": 67.7, "PBEsol": 62.4, "LDA": 58.8, "HSE06": 62.9}, "polarisation_uC_per_cm2": {"r²SCAN+rVV10": 50.0, "r²SCAN": 48.2, "PBEsol": 50.3, "LDA": 52.5}, "steepest_slope_as_a_field_there_and_back_MV_per_cm": {"r²SCAN+rVV10": [15.8, 14.5], "r²SCAN": [16.0, 14.2], "PBEsol": [15.0, 13.6], "LDA": [14.8, 13.6]}, "reversed_state's_energy_meV_per_formula_unit": {"r²SCAN+rVV10": 11.3, "r²SCAN": 11.6, "PBEsol": 10.5, "LDA": 10.3}, "r²SCAN+rVV10": {"band": "It began as a straight one by the undistorted tetragonal structure, since a band by way of the relaxed tetragonal minimum was higher.", "anions'_mean_travel_against_the_cations_A": 0.545, "effective_charge_of_an_anion_over_that_travel_e": -1.94, "images": {"charge_switched_uC_per_cm2": [0.0, 6.1, 12.6, 20.9, 32.0, 38.9, 50.0, 61.8, 69.5, 79.6, 87.4, 93.8, 100.0], "energy_meV_per_formula_unit": [0.0, 7.8, 27.6, 51.6, 61.7, 59.6, 57.5, 63.4, 66.6, 57.4, 36.8, 18.8, 11.3], "largest_force_left_eV_per_A": 0.07}}, "top": {"r²SCAN+rVV10": {"a_b_c_A": [5.191, 5.064, 5.065], "volume_per_cation_site_A3": 33.29, "by_element": {"Gd": {"coordination": 7.3, "bond_A": 2.304, "bader_charge_e": 2.21}, "Hf": {"coordination": 6.4, "bond_A": 2.129, "bader_charge_e": 2.73}, "Sc": {"coordination": 5.7, "bond_A": 2.113, "bader_charge_e": 2.11}, "O": {"coordination": 3.3, "bond_A": 2.133, "bader_charge_e": -1.37}}, "mean_anion_shifts_from_fluorite_A": {"tetragonal_along_a": 0.27, "polar_along_c": -0.097, "antipolar_along_c": -0.073}}, "gap_eV": {"r²SCAN+rVV10": 4.38, "HSE06": 5.54}}}, "with the layers changing roles": {"motion": "The spacer layers turn polar as the polar ones turn into spacers. Halfway is the Pbcn structure, or the tetragonal one where the antipolar shift vanishes.", "barrier_meV_per_formula_unit": {"r²SCAN+rVV10": 99.4, "r²SCAN": 72.3, "PBEsol": 95.6, "LDA": 139.7, "HSE06": 59.6}, "HSE06_along_the_band": {"about": "The r²SCAN+rVV10 top is image 8, where the start is 0. HSE06 was run on each inner image whose r²SCAN+rVV10 energy over the start is positive and exceeds 80% of HSE06's at that top, and its highest counts as its top. Its own path wasn't relaxed.", "energy_by_image_meV_per_formula_unit": {"2": 34.8, "3": 50.9, "4": 46.0, "5": 31.4, "6": 22.6, "7": 37.2, "8": 55.4, "9": 59.6, "10": 45.2}}, "another_way": "In r²SCAN+rVV10 this band keeps an antipolar shift halfway, as the Pbcn structure does. A second band to the same state, begun by the tetragonal structure, has a barrier of 69.2 meV per formula unit. So this route's other values aren't for the lowest way to that state.", "polarisation_uC_per_cm2": {"r²SCAN+rVV10": 50.6, "r²SCAN": 48.7, "PBEsol": 50.9, "LDA": 53.3}, "steepest_slope_as_a_field_there_and_back_MV_per_cm": {"r²SCAN+rVV10": [17.9, 14.5], "r²SCAN": [16.3, 11.3], "PBEsol": [17.1, 13.7], "LDA": [22.3, 17.1]}, "reversed_state's_energy_meV_per_formula_unit": {"r²SCAN+rVV10": 17.8, "r²SCAN": 18.0, "PBEsol": 18.8, "LDA": 20.2}, "antipolar_shift_near_halfway_A": {"r²SCAN+rVV10": 0.39, "r²SCAN": 0.39, "PBEsol": 0.39, "LDA": 0.37}, "r²SCAN+rVV10": {"anions'_mean_travel_against_the_cations_A": 0.552, "effective_charge_of_an_anion_over_that_travel_e": -1.94, "images": {"charge_switched_uC_per_cm2": [0.0, 9.7, 20.5, 30.5, 39.3, 45.9, 50.2, 52.9, 59.7, 68.8, 79.5, 91.2, 101.3], "energy_meV_per_formula_unit": [0.0, 16.4, 55.1, 84.6, 93.3, 90.0, 88.5, 93.4, 99.5, 90.8, 63.5, 30.7, 17.8], "largest_force_left_eV_per_A": 0.07}}, "top": {"r²SCAN+rVV10": {"a_b_c_A": [5.514, 5.013, 5.137], "volume_per_cation_site_A3": 35.5, "by_element": {"Gd": {"coordination": 6.3, "bond_A": 2.286, "bader_charge_e": 2.22}, "Hf": {"coordination": 5.7, "bond_A": 2.083, "bader_charge_e": 2.73}, "Sc": {"coordination": 4.8, "bond_A": 2.063, "bader_charge_e": 2.1}, "O": {"coordination": 2.9, "bond_A": 2.087, "bader_charge_e": -1.37}}, "mean_anion_shifts_from_fluorite_A": {"tetragonal_along_a": 0.473, "polar_along_c": -0.059, "antipolar_along_c": 0.313}}, "gap_eV": {"r²SCAN+rVV10": 4.16, "HSE06": 5.34}}}, "across the cation planes": {"motion": "The threefold oxygens go on through a plane of cations, by the Pbcm structure. That moves charge the opposite way to the other two routes.", "barrier_meV_per_formula_unit": {"r²SCAN+rVV10": 164.8, "r²SCAN": 176.2, "PBEsol": 164.3, "LDA": 161.9, "HSE06": 192.4}, "polarisation_uC_per_cm2": {"r²SCAN+rVV10": 67.2, "r²SCAN": 68.3, "PBEsol": 67.0, "LDA": 66.8}, "steepest_slope_as_a_field_there_and_back_MV_per_cm": {"r²SCAN+rVV10": [18.3, 18.2], "r²SCAN": [18.9, 19.0], "PBEsol": [18.4, 18.5], "LDA": [19.3, 19.0]}, "reversed_state's_energy_meV_per_formula_unit": {"r²SCAN+rVV10": 3.5, "r²SCAN": 3.6, "PBEsol": 3.3, "LDA": 3.3}, "r²SCAN+rVV10": {"anions'_mean_travel_against_the_cations_A": 0.7, "effective_charge_of_an_anion_over_that_travel_e": -2.03, "images": {"charge_switched_uC_per_cm2": [0.0, 7.3, 17.1, 30.3, 47.5, 67.8, 86.6, 103.3, 116.7, 126.9, 134.4], "energy_meV_per_formula_unit": [0.0, 9.7, 42.2, 91.2, 141.2, 164.8, 143.9, 94.7, 44.2, 13.0, 3.5], "largest_force_left_eV_per_A": 0.08}}, "top": {"r²SCAN+rVV10": {"a_b_c_A": [5.263, 4.992, 4.976], "volume_per_cation_site_A3": 32.69, "by_element": {"Gd": {"coordination": 6.7, "bond_A": 2.302, "bader_charge_e": 2.19}, "Hf": {"coordination": 6.2, "bond_A": 2.114, "bader_charge_e": 2.71}, "Sc": {"coordination": 5.0, "bond_A": 2.049, "bader_charge_e": 2.08}, "O": {"coordination": 3.1, "bond_A": 2.104, "bader_charge_e": -1.36}}, "mean_anion_shifts_from_fluorite_A": {"tetragonal_along_a": 0.353, "polar_along_c": 0.616, "antipolar_along_c": 0.616}}, "gap_eV": {"r²SCAN+rVV10": 3.81, "HSE06": 4.89}}}}, "easiest_uniform_route": {"r²SCAN+rVV10": "by the tetragonal structure", "LDA": "by the tetragonal structure", "HSE06": "with the layers changing roles", "note": "r²SCAN+rVV10 counts the second band with the layers changing roles. The other methods have only the first bands."}, "lowest_free_path_found": {"search": "PET-MAD relaxed 14 paths, towards 3 reversed states. The one that was kept, by its r²SCAN+rVV10 top, began as the route across the cation planes, taken by single rows of oxygen. It has 9 high summits in PET-MAD, of which r²SCAN+rVV10 refined 1. No path began from the second, lower band with the layers changing roles, which might have led to a lower one.", "barrier_meV_per_formula_unit": {"r²SCAN+rVV10": 48.5, "r²SCAN": 53.2, "PBEsol": 48.0, "LDA": 46.4, "HSE06": 58.4}, "PET-MAD": {"deepest_well_on_the_way_under_both_polar_states_meV_per_formula_unit": 11}, "r²SCAN+rVV10": {"barrier_eV_per_cell": 1.55, "barrier_over_the_lowest_uniform_one": 0.73, "rows_of_oxygen_at_the_top": {"under a fifth of the way": 6, "on their way": 2, "over four fifths of the way": 0}}, "top": {"r²SCAN+rVV10": {"a_b_c_A": [5.227, 5.009, 5.056], "volume_per_cation_site_A3": 33.09, "by_element": {"Gd": {"coordination": 6.4, "bond_A": 2.296, "bader_charge_e": 2.2}, "Hf": {"coordination": 6.7, "bond_A": 2.129, "bader_charge_e": 2.72}, "Sc": {"coordination": 5.8, "bond_A": 2.114, "bader_charge_e": 2.09}, "O": {"coordination": 3.4, "bond_A": 2.127, "bader_charge_e": -1.36}}, "mean_anion_shifts_from_fluorite_A": {"tetragonal_along_a": 0.354, "polar_along_c": 0.398, "antipolar_along_c": 0.403}}, "gap_eV": {"r²SCAN+rVV10": 3.85, "HSE06": 5.04}}}, "changes": {"from": "HfO2, stress-free", "the barrier to uniform reversal by the tetragonal structure, in meV per formula unit": {"r²SCAN+rVV10": -18.9, "r²SCAN": -16.9, "PBEsol": -17.4, "LDA": -20.1, "HSE06": -17.3, "methods_agree_on_the_sign": "yes"}, "the barrier to uniform reversal with the layers changing roles, in meV per formula unit": {"r²SCAN+rVV10": 6.6, "r²SCAN": 6.8, "PBEsol": 5.3, "LDA": 5.1, "HSE06": 7.6, "methods_agree_on_the_sign": "yes"}, "the barrier to uniform reversal across the cation planes, in meV per formula unit": {"r²SCAN+rVV10": -2.9, "r²SCAN": -5.8, "PBEsol": -6.2, "LDA": -4.3, "HSE06": -7.7, "methods_agree_on_the_sign": "yes"}, "the barrier on the lowest free path found, in meV per formula unit": {"r²SCAN+rVV10": -12.4, "r²SCAN": -12.2, "PBEsol": -12.0, "LDA": -13.3, "methods_agree_on_the_sign": "yes"}, "the polarisation that reverses by the tetragonal structure, in μC/cm²": {"r²SCAN+rVV10": -3.9, "r²SCAN": -4.0, "PBEsol": -4.1, "LDA": -4.4, "methods_agree_on_the_sign": "yes"}, "the polarisation that reverses across the cation planes, in μC/cm²": {"r²SCAN+rVV10": -1.0, "r²SCAN": -1.0, "PBEsol": -0.7, "LDA": -0.6, "methods_agree_on_the_sign": "yes"}}, "r²SCAN+rVV10_structure_at_the_top_by_the_tetragonal_structure": {"cell_A": [[10.383, 0.0, 0.0], [0.0, 10.129, 0.0], [0.0, 0.0, 10.131]], "fractional_positions": {"Gd": "0.9937 0.0002 0.0229", "Hf": "0.9961 0.0034 0.5246; 0.0120 0.2497 0.2729; 0.0000 0.2530 0.7742; 0.9976 0.5032 0.0283; 0.9969 0.4997 0.5213; 0.0083 0.7484 0.2732; 0.0060 0.7439 0.7771; 0.2574 0.0025 0.2755; 0.2541 0.9981 0.7718; 0.2371 0.2374 0.0095; 0.2398 0.2468 0.5249; 0.2564 0.5045 0.7778; 0.2448 0.7470 0.0281; 0.2417 0.7453 0.5275; 0.4961 0.0028 0.0209; 0.4937 0.0048 0.5262; 0.5111 0.2424 0.2795; 0.4997 0.2526 0.7762; 0.5111 0.5119 0.0151; 0.4928 0.5012 0.5190; 0.5070 0.7451 0.2740; 0.5016 0.7526 0.7697; 0.7605 0.0050 0.2792; 0.7547 0.0030 0.7704; 0.7410 0.2480 0.0263; 0.7457 0.2464 0.5274; 0.7580 0.5042 0.2756; 0.7589 0.5067 0.7744; 0.7450 0.7562 0.0202; 0.7454 0.7461 0.5238", "Sc": "0.2496 0.5157 0.2882", "O": "0.1488 0.1204 0.1504; 0.1063 0.1226 0.3971; 0.1470 0.1112 0.6423; 0.1123 0.1301 0.8903; 0.1105 0.3646 0.1314; 0.1561 0.3710 0.3904; 0.0892 0.3591 0.6305; 0.1532 0.3700 0.8798; 0.1480 0.6154 0.1475; 0.1052 0.6251 0.4025; 0.1474 0.6130 0.6500; 0.1076 0.6202 0.9002; 0.1052 0.8566 0.1401; 0.1650 0.8695 0.3881; 0.0893 0.8592 0.6323; 0.1544 0.8639 0.8823; 0.3936 0.1547 0.1394; 0.3575 0.1352 0.3979; 0.3957 0.1312 0.6490; 0.3542 0.1221 0.8937; 0.4087 0.3920 0.3641; 0.3424 0.3828 0.6373; 0.3966 0.3744 0.9115; 0.3980 0.6142 0.1467; 0.3576 0.6413 0.3999; 0.3975 0.6287 0.6466; 0.3600 0.6285 0.8961; 0.3452 0.8913 0.1303; 0.4176 0.8940 0.3757; 0.3449 0.8823 0.6324; 0.4031 0.8819 0.8827; 0.6434 0.1128 0.1469; 0.6098 0.1127 0.3992; 0.6435 0.1210 0.6483; 0.5997 0.1333 0.8998; 0.5799 0.3631 0.1322; 0.6615 0.3602 0.3814; 0.5885 0.3637 0.6312; 0.6508 0.3809 0.8873; 0.6522 0.6171 0.1433; 0.6055 0.6136 0.3955; 0.6469 0.6180 0.6460; 0.6095 0.6339 0.8938; 0.5861 0.8562 0.1264; 0.6643 0.8561 0.3760; 0.5935 0.8660 0.6322; 0.6478 0.8829 0.8893; 0.8870 0.1464 0.1523; 0.8576 0.1329 0.4013; 0.8973 0.1338 0.6460; 0.8471 0.1371 0.8907; 0.8408 0.3932 0.1282; 0.9098 0.3879 0.3788; 0.8421 0.3865 0.6342; 0.9064 0.3868 0.8846; 0.9010 0.6340 0.1469; 0.8553 0.6324 0.3965; 0.8981 0.6333 0.6448; 0.8571 0.6285 0.8988; 0.8378 0.8832 0.1381; 0.9162 0.8913 0.3766; 0.8378 0.8942 0.6202; 0.8917 0.8742 0.8718"}}, "notes_on_the_results": {"doubts": ["In LDA the band with the layers changing roles turns sharply at its highest image, which thus wasn't climbing when the band ended. So that barrier is only that image's height, and may be no saddle's."]}, "run_times": ["tighter r²SCAN+rVV10 relaxations of the phases in our DFT code, 15 runs (95 atoms): 69 to 268 s each on 8 vCPUs (AMD EPYC, Intel Xeon).", "one route's r²SCAN+rVV10 relaxations and elastic bands in our DFT code, with starts and steps from PET-MAD, 5 runs (95 atoms): 830 to 3,413 s each on 8 vCPUs (AMD EPYC, Intel Xeon).", "a search for paths with PET-MAD, and its r²SCAN+rVV10 saddles in our DFT code, 2 runs (95 atoms): 1,267 to 2,128 s each on 16 vCPUs (AMD EPYC, Intel Xeon).", "r²SCAN+rVV10 single points in our DFT code, with a search for lower electronic states and Bader charges (95 atoms): 1,569 s on 16 vCPUs (Intel Xeon).", "the phases, bands and saddle relaxed again in r²SCAN, in our DFT code, with steps from PET-MAD (95 atoms): 2,171 s on 8 vCPUs (AMD EPYC).", "tighter r²SCAN relaxations of the phases in our DFT code (95 atoms): 1,100 s on 8 vCPUs (Intel Xeon).", "r²SCAN single points in our DFT code, with a search for lower electronic states (95 atoms): 1,447 s on 16 vCPUs (Intel Xeon).", "the phases, bands and saddle relaxed again in PBEsol, in our DFT code, with steps from PET-MAD (95 atoms): 3,092 s on 8 vCPUs (Intel Xeon).", "tighter PBEsol relaxations of the phases in our DFT code (95 atoms): 229 s on 8 vCPUs (Intel Xeon).", "PBEsol single points in our DFT code, with a search for lower electronic states (95 atoms): 929 s on 16 vCPUs (Intel Xeon).", "the phases, bands and saddle relaxed again in LDA, in our DFT code, with steps from PET-MAD (95 atoms): 2,308 s on 8 vCPUs (Intel Xeon).", "tighter LDA relaxations of the phases in our DFT code (95 atoms): 623 s on 8 vCPUs (Intel Xeon).", "LDA single points in our DFT code, with a search for lower electronic states (95 atoms): 319 s on 16 vCPUs (Intel Xeon).", "HSE06 single points in our DFT code, with a search for lower electronic states (95 atoms): 4,832 s on 16 vCPUs (Intel Xeon).", "r²SCAN+rVV10 single points in our DFT code, with a search for lower electronic states and Berry phases (95 atoms): 1,343 s on 16 vCPUs (AMD EPYC).", "r²SCAN single points in our DFT code, with a search for lower electronic states and Berry phases (95 atoms): 4,546 s on 16 vCPUs (Intel Xeon).", "PBEsol single points in our DFT code, with a search for lower electronic states and Berry phases (95 atoms): 1,980 s on 16 vCPUs (AMD EPYC).", "LDA single points in our DFT code, with a search for lower electronic states and Berry phases (95 atoms): 945 s on 16 vCPUs (AMD EPYC).", "r²SCAN+rVV10 single points in our DFT code, with a search for lower electronic states, 3 runs (95 atoms): 249 to 310 s each on 16 vCPUs (AMD EPYC 9755, Intel Xeon 6975P-C).", "HSE06 single points in our DFT code, with a search for lower electronic states (95 atoms): 89 s on one H100."]}